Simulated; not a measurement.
{"subject": "A step of wet etching: the Si–O bond of Si(OSiH₃)₂(NH₂)–OSiH₃, attacked in water by H₃PO₄, with 3 further water molecules", "context": "The cluster is a free molecule that stands for one site of silicon oxynitride, with no lattice to hold it. The etchant is met in hot phosphoric acid. Clusters and etchants are crossed systematically, so this needn't be a workable etch, and one step's rate isn't a film's etch rate.", "cluster_smiles": "N[Si:1](O[SiH3])(O[SiH3])[O:2][SiH3]", "etchant_smiles": "[OH:3]P(O)(O)=O", "numbered_atoms": "1 is the centre, 2 leaves it, and 3 or an atom like it attacks. Protons on N, O, S and halogens are free to move, so the names are of the starting forms.", "total_charge": 0, "method": {"search": "A learned potential (OrbMol-v2), with a correction for the solvent that we fitted to DFT, searched at random for the complexes, intermediates and saddles, with protons passing directly or by way of the other molecules. It kept only paths on which the named etchant breaks the named bond, though a water may bind the centre too, and which leave the cluster's other bonds whole. So an attack by another of the molecules, on another bond or on a capping group may be faster. Most of that search ran on a quicker network that we taught to copy the potential, which then refined the lowest. All structures are closed shells, so no path by way of radicals, or of the solid's own electrons and holes, was searched.", "structures_and_vibrations": "B3LYP-D4 in PySCF, in a C-PCM continuum of water with SMD's radii (but at least 2 Å for metals), then converged the lowest candidates, followed each saddle downhill to both its ends by relaxations in short steps, and gave the vibrations, by differences of its forces. Its basis is def2-SVP on H to F, and def2-TZVP on heavier atoms without the main groups' f functions, with diffuse functions on N, chalcogens and halogens. Every structure, vibration and energy here is from DFT or beyond. ", "energies": "Final energies are single points by PySCF, in the def2-TZVPD basis with density fitting, in SMD's continuum of water at 25 °C, with SMD18's radii for Br and I and at least 2 Å for each metal. Elements past Kr have def2's scalar-relativistic core potentials, and there is no other relativity, no spin–orbit coupling and no counterpoise correction. The second continuum is C-PCM, with 1.2 times the van der Waals radii (1.32 Å for H, and at least 2.4 Å for metals) and no surface tensions. The values in a vacuum are on the same structures. There most ions with two or more negative charges don't bind their last electrons, which only the basis holds in. CCSD(T) is a composite estimate of its basis limit in a vacuum, with ωB97M-V's solvation energy added: Hartree–Fock in quadruple zeta, MP2's correlation extrapolated from triple and quadruple zeta (both by PySCF), and Psi4's DLPNO-CCSD(T) less its local MP2 in triple zeta, with its normal cut-offs, but for a tight one on pairs and looser ones on triples. The bases are jun-cc-pV(n+d)Z for H, B to F and Al to Cl, cc-pwCVnZ for the d block, and aug-cc-pwCVnZ less its highest diffuse shell for the heavier p block, with core potentials from Cu on. The d block's outer cores and the heavier p block's d shells are correlated, and other cores are frozen. On 14 small reactions of ours, the local approximation was 0.014 eV (0.6% of their mean size) from canonical CCSD(T) on average, and at most 0.04 eV (3%), and bound every complex a little too weakly.", "charges_and_bond_orders": "Charges, Wiberg's bond orders (both in intrinsic atomic orbitals) and frontier levels are ωB97M-V's in SMD. Atoms are numbered by their lines in that point's own structure, and angles are in degrees.", "free_energies": "A free energy adds to each method's energy the zero-point and thermal terms of a rigid rotor and harmonic oscillator, with Grimme's free-rotor entropy for soft modes, at 1 mol/L. Each state is the lowest arrangement that was found for it, with no symmetry number or entropy of conformers, so values are for one bond. Changes of conformer and of hydrogen bonds, the moves of protons away from an intermediate's centre or within the reactants' and products' complexes, and a metal's uptake of water are all taken to be fast.", "barriers_and_rates": "The barrier is the largest rise in free energy along the path, from the separate reactants, their complex, or any intermediate that is reached before that rise's top. B3LYP-D4, with estimated thermal terms, judges which minima off the path are so reached. But where such a minimum seemed deep enough to raise the barrier, and its way in lay within about 30 kJ/mol of that top, ωB97M-V at 25 °C settles it for all methods. Every method's barrier is along the path that is lowest by ωB97M-V, which needn't be its own lowest. Rates are Eyring's, with no tunnelling or recrossing. The continuum is that of pure water at 25 °C at every temperature, which is a rough stand-in for a hot or concentrated bath, and its own entropy is counted in the energy. Bringing molecules together costs a gas's entropy here, so a barrier from the separate reactants probably grows too fast with temperature, by roughly 15 kJ/mol in 100 K, and these rates give no reliable activation energy."}, "known_errors": "These calculations missed their check against measurements, in every method. On 31 measured rates of molecules in water, ωB97M-V's barriers are 13 kJ/mol (17%) off on average, which is over a hundredfold in rate. It orders 49 of 53 clearly different pairs of molecules' rates rightly, but its differences are about as far off as the measured ones are large. Against 19 etch rates of Si, Ge and their compounds, each taken as one site's barrier, it's 27 kJ/mol (30%) off, and orders only 16 of 21 clear pairs rightly, so it doesn't predict selectivities. Its 22 activation energies are 30 kJ/mol (51%) too low on average. No molecule tested an oxidation, fluoride's attack on Si, or any bond of Si or Ge but Si–O, and nothing tested HfO₂, ZrO₂, a low-k film or any III–V compound but AlN. For Si–O bonds, ωB97M-V's barriers are 13 kJ/mol (19%) too high on average for four methylsiloxanes with H₃O⁺ and OH⁻, but 30 (30%) too low against six etch rates of silica. In our own tests, three new searches in place of the one, with an earlier and less thorough way of following them up, moved 102 barriers by 4 kJ/mol (6%) on average, 13 of them by over 10, and by at most 26. Converging and vibrating the structures again in a triple-zeta basis on every atom moved 21 smaller cases' barriers by 1.2 kJ/mol (1.4%) on average, and by at most 4. The forces leave out the grid's response. Adding it, on a finer grid, moved 34 structures' free energies by 0.3 kJ/mol on average (0.4% of a typical barrier), and by at most 3.", "separate_reactants": {"about": "The zero of every level is the cluster alone at 1 mol/L, and the etchant together with its waters at 1 mol/L, each in the continuum.", "cluster": {"centre": "Si2", "centre's_charge": 1.9, "centre's_neighbours": [{"atoms": "Si2–O7", "group": "O(Si), which leaves", "length_ang": 1.636, "bond_order": 0.7, "charge": -1.02, "hydrogen_bonds_accepted": 0}, {"atoms": "Si2–N1", "group": "NH₂", "length_ang": 1.692, "bond_order": 0.84, "charge": -1.06, "hydrogen_bonds_accepted": 0, "angle_from_the_leaving_atom": 115}, {"atoms": "Si2–O3", "group": "O(Si)", "length_ang": 1.628, "bond_order": 0.72, "charge": -1.01, "hydrogen_bonds_accepted": 0, "angle_from_the_leaving_atom": 108}, {"atoms": "Si2–O5", "group": "O(Si)", "length_ang": 1.629, "bond_order": 0.72, "charge": -1.01, "hydrogen_bonds_accepted": 0, "angle_from_the_leaving_atom": 108}], "highest_filled_eV": -10.132, "lowest_empty_eV": 0.751}, "etchant_with_its_waters": {"molecules": "H₃PO₄ + 3 H₂O", "highest_filled_eV": -11.023, "imaginary_modes_counted_as_real_per_cm": ["14i"]}}, "mechanism": "associative: the centre takes a new group, and the bond breaks afterwards", "lowest_path_found": [{"point": "the reactants' complex", "molecules": "Si₄H₁₂NO₃⁺ + H₂PO₄⁻ + 3 H₂O", "free_energy_at_25_C_kJ_per_mol": {"ωB97M-V": 13.1, "PBE0-D3(BJ)": 4.9, "r²SCAN-D4": 5.2, "LC-ωPBE-D3(BJ)": 8.0, "ωB97M-V in C-PCM": 14.5}, "energy_without_thermal_terms_by_ωB97M-V_kJ_per_mol": -58.5, "centre": "Si2", "centre's_charge": 1.95, "centre's_neighbours": [{"atoms": "Si2–O7", "group": "O(Si), which leaves", "length_ang": 1.604, "bond_order": 0.77, "charge": -1.01, "hydrogen_bonds_accepted": 0}, {"atoms": "Si2–N1", "group": "NH₃", "length_ang": 1.79, "bond_order": 0.59, "charge": -0.82, "hydrogen_bonds_accepted": 0, "angle_from_the_leaving_atom": 107}, {"atoms": "Si2–O3", "group": "O(Si)", "length_ang": 1.597, "bond_order": 0.78, "charge": -1.0, "hydrogen_bonds_accepted": 0, "angle_from_the_leaving_atom": 113}, {"atoms": "Si2–O5", "group": "O(Si)", "length_ang": 1.601, "bond_order": 0.78, "charge": -1.0, "hydrogen_bonds_accepted": 0, "angle_from_the_leaving_atom": 113}]}, {"point": "saddle 1", "what": "Between the two ends of its descents, Si2–O9 forms and H28 moves from O9 to O14.", "unstable_mode_per_cm": "73i", "that_mode_mostly_changes": ["Si2–O9"], "free_energy_at_25_C_kJ_per_mol": {"ωB97M-V": 40.8, "PBE0-D3(BJ)": 42.7, "r²SCAN-D4": 36.4, "LC-ωPBE-D3(BJ)": 37.9, "ωB97M-V in C-PCM": 55.0}, "energy_without_thermal_terms_by_ωB97M-V_kJ_per_mol": -43.9, "centre": "Si2", "centre's_charge": 1.9, "centre's_neighbours": [{"atoms": "Si2–O7", "group": "O(Si), which leaves", "length_ang": 1.616, "bond_order": 0.75, "charge": -1.0, "hydrogen_bonds_accepted": 0}, {"atoms": "Si2–N1", "group": "NH₃", "length_ang": 1.888, "bond_order": 0.49, "charge": -0.77, "hydrogen_bonds_accepted": 0, "angle_from_the_leaving_atom": 94}, {"atoms": "Si2–O3", "group": "O(Si)", "length_ang": 1.611, "bond_order": 0.75, "charge": -1.0, "hydrogen_bonds_accepted": 0, "angle_from_the_leaving_atom": 119}, {"atoms": "Si2–O5", "group": "O(Si)", "length_ang": 1.608, "bond_order": 0.75, "charge": -1.01, "hydrogen_bonds_accepted": 0, "angle_from_the_leaving_atom": 120}, {"atoms": "Si2–O9", "group": "OH(P)", "length_ang": 2.202, "bond_order": 0.23, "charge": -0.82, "hydrogen_bonds_accepted": 0, "angle_from_the_leaving_atom": 85}], "other_changing_bonds": [{"atoms": "O9–H28", "length_ang": 1.034, "bond_order": 0.63}, {"atoms": "O14–H28", "length_ang": 1.521, "bond_order": 0.2}]}, {"point": "intermediate 1", "what": "an adduct", "molecules": "Si₄H₁₄PNO₇ + 3 H₂O", "free_energy_at_25_C_kJ_per_mol": {"ωB97M-V": -21.3, "PBE0-D3(BJ)": -20.6, "r²SCAN-D4": -25.7, "LC-ωPBE-D3(BJ)": -24.1, "ωB97M-V in C-PCM": -22.6}, "energy_without_thermal_terms_by_ωB97M-V_kJ_per_mol": -103.1, "centre": "Si2", "centre's_charge": 1.87, "centre's_neighbours": [{"atoms": "Si2–O7", "group": "O(Si), which leaves", "length_ang": 1.65, "bond_order": 0.7, "charge": -1.02, "hydrogen_bonds_accepted": 0}, {"atoms": "Si2–N1", "group": "NH₃", "length_ang": 1.963, "bond_order": 0.43, "charge": -0.76, "hydrogen_bonds_accepted": 0, "angle_from_the_leaving_atom": 87}, {"atoms": "Si2–O3", "group": "O(Si)", "length_ang": 1.639, "bond_order": 0.7, "charge": -1.02, "hydrogen_bonds_accepted": 0, "angle_from_the_leaving_atom": 119}, {"atoms": "Si2–O5", "group": "O(Si)", "length_ang": 1.652, "bond_order": 0.69, "charge": -1.02, "hydrogen_bonds_accepted": 0, "angle_from_the_leaving_atom": 120}, {"atoms": "Si2–O12", "group": "O(P)", "length_ang": 1.807, "bond_order": 0.48, "charge": -0.96, "hydrogen_bonds_accepted": 0, "angle_from_the_leaving_atom": 91}]}, {"point": "held point 1", "what": "No clearly lower saddle was found for this part, in which Si2–O7 breaks, while H33 moves from O11 to O7. So B3LYP-D4 held that bond at a series of lengths, and relaxed each structure from its neighbour, starting from an arrangement that the learned potential had searched for. This is that scan's highest point.", "scan's_lengths_ang": [1.72, 1.84, 1.99, 2.19, 2.35, 2.52], "scan's_B3LYP-D4_energies_above_a_minimum_with_the_bond_whole_kJ_per_mol": [8.3, 11.9, 27.5, 36.6, 36.3, 34.1], "free_energy_at_25_C_kJ_per_mol": {"ωB97M-V": 31.8, "PBE0-D3(BJ)": 26.2, "r²SCAN-D4": 24.8, "LC-ωPBE-D3(BJ)": 25.8, "ωB97M-V in C-PCM": 32.2}, "energy_without_thermal_terms_by_ωB97M-V_kJ_per_mol": -52.9, "centre": "Si2", "centre's_charge": 1.89, "centre's_neighbours": [{"atoms": "Si2–O7", "group": "OH(Si), which leaves", "length_ang": 2.188, "bond_order": 0.25, "charge": -0.86, "hydrogen_bonds_accepted": 0}, {"atoms": "Si2–N1", "group": "NH₃", "length_ang": 1.867, "bond_order": 0.52, "charge": -0.78, "hydrogen_bonds_accepted": 0, "angle_from_the_leaving_atom": 178}, {"atoms": "Si2–O3", "group": "O(Si)", "length_ang": 1.615, "bond_order": 0.73, "charge": -1.0, "hydrogen_bonds_accepted": 0, "angle_from_the_leaving_atom": 84}, {"atoms": "Si2–O5", "group": "O(Si)", "length_ang": 1.617, "bond_order": 0.76, "charge": -1.0, "hydrogen_bonds_accepted": 0, "angle_from_the_leaving_atom": 84}, {"atoms": "Si2–O12", "group": "O(P)", "length_ang": 1.633, "bond_order": 0.72, "charge": -0.98, "hydrogen_bonds_accepted": 0, "angle_from_the_leaving_atom": 86}]}, {"point": "the products' complex", "molecules": "Si₃H₁₂PNO₇ + SiH₄O + 2 H₂O", "free_energy_at_25_C_kJ_per_mol": {"ωB97M-V": -6.0, "PBE0-D3(BJ)": -5.4, "r²SCAN-D4": -7.4, "LC-ωPBE-D3(BJ)": -11.2, "ωB97M-V in C-PCM": -0.4}, "energy_without_thermal_terms_by_ωB97M-V_kJ_per_mol": -86.1, "centre": "Si2", "centre's_charge": 1.85, "centre's_neighbours": [{"atoms": "Si2–O7", "group": "OH(Si), which leaves", "length_ang": 3.62, "bond_order": 0, "charge": -0.88, "hydrogen_bonds_accepted": 1}, {"atoms": "Si2–N1", "group": "NH₃", "length_ang": 1.957, "bond_order": 0.44, "charge": -0.76, "hydrogen_bonds_accepted": 0}, {"atoms": "Si2–O3", "group": "O(Si)", "length_ang": 1.648, "bond_order": 0.7, "charge": -1.02, "hydrogen_bonds_accepted": 0}, {"atoms": "Si2–O5", "group": "O(Si)", "length_ang": 1.646, "bond_order": 0.7, "charge": -1.02, "hydrogen_bonds_accepted": 0}, {"atoms": "Si2–O12", "group": "O(P)", "length_ang": 1.81, "bond_order": 0.48, "charge": -0.97, "hydrogen_bonds_accepted": 0}, {"atoms": "Si2–O15", "group": "OH", "length_ang": 1.67, "bond_order": 0.69, "charge": -0.87, "hydrogen_bonds_accepted": 2}]}], "another_path": {"mechanism": "associative: the centre takes a new group, and the bond breaks afterwards", "points": ["the reactants' complex", {"point": "saddle 2", "what": "Between the two ends of its descents, Si2–O9 forms.", "unstable_mode_per_cm": "92i", "that_mode_mostly_changes": ["Si2–O9"], "free_energy_at_25_C_kJ_per_mol": {"ωB97M-V": 43.4, "PBE0-D3(BJ)": 45.0, "r²SCAN-D4": 40.5, "LC-ωPBE-D3(BJ)": 41.9, "ωB97M-V in C-PCM": 56.4}, "energy_without_thermal_terms_by_ωB97M-V_kJ_per_mol": -42.4, "centre": "Si2", "centre's_charge": 1.91, "centre's_neighbours": [{"atoms": "Si2–O7", "group": "O(Si), which leaves", "length_ang": 1.601, "bond_order": 0.78, "charge": -1.0, "hydrogen_bonds_accepted": 0}, {"atoms": "Si2–N1", "group": "NH₃", "length_ang": 1.874, "bond_order": 0.5, "charge": -0.77, "hydrogen_bonds_accepted": 0, "angle_from_the_leaving_atom": 96}, {"atoms": "Si2–O3", "group": "O(Si)", "length_ang": 1.61, "bond_order": 0.75, "charge": -1.01, "hydrogen_bonds_accepted": 0, "angle_from_the_leaving_atom": 118}, {"atoms": "Si2–O5", "group": "O(Si)", "length_ang": 1.604, "bond_order": 0.76, "charge": -1.0, "hydrogen_bonds_accepted": 0, "angle_from_the_leaving_atom": 119}, {"atoms": "Si2–O9", "group": "OH(P)", "length_ang": 2.336, "bond_order": 0.18, "charge": -0.84, "hydrogen_bonds_accepted": 0, "angle_from_the_leaving_atom": 84}]}, {"point": "intermediate 2", "what": "an adduct", "molecules": "Si₄H₁₄PNO₇ + 3 H₂O", "free_energy_at_25_C_kJ_per_mol": {"ωB97M-V": 37.3, "PBE0-D3(BJ)": 36.6, "r²SCAN-D4": 30.1, "LC-ωPBE-D3(BJ)": 33.0, "ωB97M-V in C-PCM": 46.1}, "energy_without_thermal_terms_by_ωB97M-V_kJ_per_mol": -50.1, "centre": "Si2", "centre's_charge": 1.88, "centre's_neighbours": [{"atoms": "Si2–O7", "group": "O(Si), which leaves", "length_ang": 1.626, "bond_order": 0.73, "charge": -1.0, "hydrogen_bonds_accepted": 0}, {"atoms": "Si2–N1", "group": "NH₃", "length_ang": 1.933, "bond_order": 0.45, "charge": -0.76, "hydrogen_bonds_accepted": 0, "angle_from_the_leaving_atom": 90}, {"atoms": "Si2–O3", "group": "O(Si)", "length_ang": 1.63, "bond_order": 0.71, "charge": -1.01, "hydrogen_bonds_accepted": 0, "angle_from_the_leaving_atom": 119}, {"atoms": "Si2–O5", "group": "O(Si)", "length_ang": 1.625, "bond_order": 0.71, "charge": -1.01, "hydrogen_bonds_accepted": 0, "angle_from_the_leaving_atom": 120}, {"atoms": "Si2–O9", "group": "OH(P)", "length_ang": 1.941, "bond_order": 0.37, "charge": -0.81, "hydrogen_bonds_accepted": 0, "angle_from_the_leaving_atom": 91}]}, {"point": "saddle 3", "what": "Between the two ends of its descents, H28 moves from O9 to O14.", "unstable_mode_per_cm": "592i", "that_mode_mostly_changes": ["O14–H28", "O9–H28"], "free_energy_at_25_C_kJ_per_mol": {"ωB97M-V": 36.7, "PBE0-D3(BJ)": 32.6, "r²SCAN-D4": 24.5, "LC-ωPBE-D3(BJ)": 29.7, "ωB97M-V in C-PCM": 49.9}, "energy_without_thermal_terms_by_ωB97M-V_kJ_per_mol": -45.3, "note": "By ωB97M-V, with the thermal terms, it lies under a neighbouring minimum, and so is no barrier from that side.", "centre": "Si2", "centre's_charge": 1.87, "centre's_neighbours": [{"atoms": "Si2–O7", "group": "O(Si), which leaves", "length_ang": 1.634, "bond_order": 0.72, "charge": -1.01, "hydrogen_bonds_accepted": 0}, {"atoms": "Si2–N1", "group": "NH₃", "length_ang": 1.959, "bond_order": 0.43, "charge": -0.76, "hydrogen_bonds_accepted": 0, "angle_from_the_leaving_atom": 88}, {"atoms": "Si2–O3", "group": "O(Si)", "length_ang": 1.639, "bond_order": 0.7, "charge": -1.02, "hydrogen_bonds_accepted": 0, "angle_from_the_leaving_atom": 119}, {"atoms": "Si2–O5", "group": "O(Si)", "length_ang": 1.633, "bond_order": 0.7, "charge": -1.01, "hydrogen_bonds_accepted": 0, "angle_from_the_leaving_atom": 120}, {"atoms": "Si2–O9", "group": "OH(P)", "length_ang": 1.865, "bond_order": 0.43, "charge": -0.87, "hydrogen_bonds_accepted": 0, "angle_from_the_leaving_atom": 92}], "other_changing_bonds": [{"atoms": "O9–H28", "length_ang": 1.199, "bond_order": 0.42}, {"atoms": "O14–H28", "length_ang": 1.217, "bond_order": 0.41}]}, "intermediate 1", "held point 1", "the products' complex"]}, "a_third_path": {"mechanism": "associative: the centre takes a new group, and the bond breaks afterwards", "points": ["the reactants' complex", "saddle 2", "intermediate 2", "saddle 3", "intermediate 1", {"point": "saddle 4", "what": "Between the two ends of its descents, H31 moves from O14 to O7 and H32 moves from O13 to O14.", "unstable_mode_per_cm": "501i", "that_mode_mostly_changes": ["O14–H31", "O7–H31"], "free_energy_at_25_C_kJ_per_mol": {"ωB97M-V": 26.0, "PBE0-D3(BJ)": 18.6, "r²SCAN-D4": 13.1, "LC-ωPBE-D3(BJ)": 17.2, "ωB97M-V in C-PCM": 30.1}, "energy_without_thermal_terms_by_ωB97M-V_kJ_per_mol": -58.1, "note": "By ωB97M-V, with the thermal terms, it lies under a neighbouring minimum, and so is no barrier from that side.", "centre": "Si2", "centre's_charge": 1.87, "centre's_neighbours": [{"atoms": "Si2–O7", "group": "OH(Si), which leaves", "length_ang": 1.858, "bond_order": 0.44, "charge": -0.88, "hydrogen_bonds_accepted": 0}, {"atoms": "Si2–N1", "group": "NH₃", "length_ang": 1.935, "bond_order": 0.46, "charge": -0.76, "hydrogen_bonds_accepted": 0, "angle_from_the_leaving_atom": 179}, {"atoms": "Si2–O3", "group": "O(Si)", "length_ang": 1.64, "bond_order": 0.72, "charge": -1.01, "hydrogen_bonds_accepted": 0, "angle_from_the_leaving_atom": 92}, {"atoms": "Si2–O5", "group": "O(Si)", "length_ang": 1.637, "bond_order": 0.7, "charge": -1.0, "hydrogen_bonds_accepted": 0, "angle_from_the_leaving_atom": 88}, {"atoms": "Si2–O12", "group": "O(P)", "length_ang": 1.653, "bond_order": 0.67, "charge": -0.99, "hydrogen_bonds_accepted": 0, "angle_from_the_leaving_atom": 91}], "other_changing_bonds": [{"atoms": "O7–H31", "length_ang": 1.167, "bond_order": 0.45}, {"atoms": "O13–H32", "length_ang": 1.572, "bond_order": 0.17}, {"atoms": "O14–H31", "length_ang": 1.258, "bond_order": 0.38}, {"atoms": "O14–H32", "length_ang": 1.02, "bond_order": 0.67}]}, {"point": "intermediate 3", "what": "an adduct", "molecules": "Si₄H₁₄PNO₇ + 3 H₂O", "free_energy_at_25_C_kJ_per_mol": {"ωB97M-V": 27.2, "PBE0-D3(BJ)": 22.3, "r²SCAN-D4": 18.4, "LC-ωPBE-D3(BJ)": 19.9, "ωB97M-V in C-PCM": 31.8}, "energy_without_thermal_terms_by_ωB97M-V_kJ_per_mol": -61.7, "centre": "Si2", "centre's_charge": 1.87, "centre's_neighbours": [{"atoms": "Si2–O7", "group": "OH(Si), which leaves", "length_ang": 1.911, "bond_order": 0.4, "charge": -0.84, "hydrogen_bonds_accepted": 0}, {"atoms": "Si2–N1", "group": "NH₃", "length_ang": 1.92, "bond_order": 0.48, "charge": -0.77, "hydrogen_bonds_accepted": 0, "angle_from_the_leaving_atom": 179}, {"atoms": "Si2–O3", "group": "O(Si)", "length_ang": 1.634, "bond_order": 0.73, "charge": -1.01, "hydrogen_bonds_accepted": 0, "angle_from_the_leaving_atom": 91}, {"atoms": "Si2–O5", "group": "O(Si)", "length_ang": 1.632, "bond_order": 0.7, "charge": -1.0, "hydrogen_bonds_accepted": 0, "angle_from_the_leaving_atom": 87}, {"atoms": "Si2–O12", "group": "O(P)", "length_ang": 1.644, "bond_order": 0.69, "charge": -0.98, "hydrogen_bonds_accepted": 0, "angle_from_the_leaving_atom": 90}]}, {"point": "saddle 5", "what": "Between the two ends of its descents, Si2–O7 breaks.", "unstable_mode_per_cm": "106i", "that_mode_mostly_changes": ["Si2–O7"], "free_energy_at_25_C_kJ_per_mol": {"ωB97M-V": 36.7, "PBE0-D3(BJ)": 34.4, "r²SCAN-D4": 30.9, "LC-ωPBE-D3(BJ)": 33.5, "ωB97M-V in C-PCM": 39.9}, "energy_without_thermal_terms_by_ωB97M-V_kJ_per_mol": -53.0, "centre": "Si2", "centre's_charge": 1.91, "centre's_neighbours": [{"atoms": "Si2–O7", "group": "OH(Si), which leaves", "length_ang": 2.359, "bond_order": 0.17, "charge": -0.87, "hydrogen_bonds_accepted": 0}, {"atoms": "Si2–N1", "group": "NH₃", "length_ang": 1.856, "bond_order": 0.53, "charge": -0.78, "hydrogen_bonds_accepted": 0, "angle_from_the_leaving_atom": 178}, {"atoms": "Si2–O3", "group": "O(Si)", "length_ang": 1.608, "bond_order": 0.77, "charge": -1.0, "hydrogen_bonds_accepted": 0, "angle_from_the_leaving_atom": 82}, {"atoms": "Si2–O5", "group": "O(Si)", "length_ang": 1.605, "bond_order": 0.75, "charge": -1.0, "hydrogen_bonds_accepted": 0, "angle_from_the_leaving_atom": 82}, {"atoms": "Si2–O12", "group": "O(P)", "length_ang": 1.617, "bond_order": 0.73, "charge": -0.98, "hydrogen_bonds_accepted": 0, "angle_from_the_leaving_atom": 83}]}, "the products' complex"]}, "net_reaction": {"about": "That bond's reaction with the neutral reagent, between separate molecules in the continuum with no explicit water, each at 1 mol/L but for water, which is pure. The form of N[Si](O[SiH3])(O[SiH3])OP(=O)(O)O that is used has NH₃(Si) and O(P) in place of the named form's NH₂(Si) and OH(P), since none was found that is clearly lower by ωB97M-V. Against eight measured equilibria, ωB97M-V's net reactions are 28 kJ/mol (109%) too favourable for the four in which HF replaces a borate's OH, and 6 (47%) off on average for the rest.", "smiles": "N[Si](O[SiH3])(O[SiH3])O[SiH3] + O=P(O)(O)O >> N[Si](O[SiH3])(O[SiH3])OP(=O)(O)O + O[SiH3]", "free_energy_at_25_C_kJ_per_mol": {"ωB97M-V": -0.4, "PBE0-D3(BJ)": -4.2, "r²SCAN-D4": -4.6, "LC-ωPBE-D3(BJ)": -4.0, "CCSD(T)": -1.0, "ωB97M-V in C-PCM": 8.7}, "energy_without_thermal_terms_by_ωB97M-V_kJ_per_mol": -15.1}, "other_saddles_or_held_points": {"about": "These are the structures' own B3LYP-D4 energies, with no thermal terms, above the reactants' complex. None is on the paths above.", "list": [{"between": ["intermediate 1", "an adduct"], "is_a_saddle": true, "energy_kJ_per_mol": 15.0, "changing_bonds_ang": ["Si–O 2.87"]}, {"between": ["an adduct", "an adduct"], "is_a_saddle": true, "energy_kJ_per_mol": 27.2, "changing_bonds_ang": ["O–H 1.04", "O–H 1.27", "O–H 1.46", "O–H 1.16", "O–H 1.05", "O–H 1.47"]}, {"between": ["the products' complex", "an adduct"], "is_a_saddle": true, "energy_kJ_per_mol": 34.5, "changing_bonds_ang": ["Si–O 2.96"]}]}, "starts_in_the_search": 10140, "doubts": ["Some of these results are doubtful; see the notes after them."], "series": ["Si(OSiH₃)₂R–OSiH₃, in which what changes is the group R on the centre", "Si(OSiH₃)₂(NH₂)–OSiH₃ with each etchant"], "structures_ang": {"the separate cluster": ["N -1.859 1.990 -0.010", "Si -0.806 0.667 -0.055", "O -1.361 -0.461 0.980", "Si -1.011 -1.556 2.158", "O -0.791 0.082 -1.576", "Si 0.101 -0.575 -2.793", "O 0.738 1.011 0.362", "Si 2.289 0.527 0.618", "H -1.778 2.722 -0.713", "H -2.137 2.381 0.888", "H 0.381 -1.358 2.633", "H -1.159 -2.925 1.611", "H -1.956 -1.360 3.281", "H -0.279 0.084 -4.063", "H 1.546 -0.365 -2.529", "H -0.181 -2.028 -2.878", "H 2.664 0.830 2.019", "H 2.416 -0.931 0.375", "H 3.183 1.264 -0.306"], "the reactants' complex": ["N 1.614 -0.749 -0.727", "Si 1.007 -0.463 0.933", "O -0.555 -0.789 0.863", "Si -1.959 -1.589 1.210", "O 1.310 1.075 1.257", "Si 1.098 2.479 2.108", "O 1.802 -1.468 1.898", "Si 2.819 -1.801 3.160", "O -1.982 0.722 -3.906", "P -1.405 -0.076 -2.624", "O -0.109 0.632 -2.307", "O -2.479 0.144 -1.477", "O -1.347 -1.546 -2.909", "O 0.013 3.085 -1.217", "O 0.442 -3.115 -1.612", "O -2.366 2.391 -0.126", "H 1.401 -1.729 -1.041", "H 2.618 -0.574 -0.847", "H -2.299 -2.500 0.099", "H -1.745 -2.375 2.450", "H -3.028 -0.594 1.431", "H -0.339 2.829 2.129", "H 1.890 3.537 1.447", "H 1.584 2.268 3.492", "H 3.976 -2.559 2.635", "H 2.079 -2.612 4.151", "H 3.271 -0.529 3.770", "H -2.818 0.363 -4.247", "H 1.073 -0.143 -1.407", "H -2.434 1.018 -0.971", "H -0.069 3.749 -1.917", "H 0.011 2.210 -1.685", "H -0.230 -2.591 -2.124", "H 0.894 -3.666 -2.268", "H -1.499 2.761 -0.438", "H -2.238 2.205 0.817"], "saddle 1": ["N -0.448 1.098 3.409", "Si -0.307 0.590 1.596", "O 1.119 -0.136 1.783", "Si 2.712 -0.359 1.431", "O -0.344 2.078 0.988", "Si -1.108 3.481 0.582", "O -1.653 -0.304 1.626", "Si -2.794 -1.055 0.692", "O -0.141 -0.106 -0.487", "P -0.091 0.698 -1.897", "O 0.139 -0.333 -2.972", "O -1.259 1.610 -1.976", "O 1.219 1.626 -1.765", "O 0.741 -2.501 -0.611", "O 2.489 -1.739 -2.623", "O -1.027 -2.804 -2.730", "H -1.322 1.595 3.617", "H 0.318 1.718 3.698", "H 3.513 0.604 2.222", "H 3.070 -1.745 1.807", "H 2.958 -0.143 -0.012", "H -2.519 3.222 0.222", "H -0.377 4.133 -0.522", "H -1.074 4.365 1.775", "H -2.239 -2.291 0.100", "H -3.275 -0.146 -0.370", "H -3.911 -1.398 1.601", "H 0.225 -1.072 -0.530", "H 1.702 -1.186 -2.852", "H -0.420 0.287 4.038", "H 0.055 -2.847 -1.229", "H 1.518 -2.373 -1.204", "H 3.143 -1.107 -2.289", "H -1.959 -2.705 -2.483", "H -0.703 -1.882 -2.882", "H 2.053 1.127 -1.751"], "intermediate 1": ["N -1.725 0.831 3.594", "Si -1.304 0.504 1.705", "O 0.222 0.091 2.137", "Si 1.780 0.453 2.483", "O -1.696 2.084 1.422", "Si -1.887 3.026 0.079", "O -2.479 -0.654 1.728", "Si -3.251 -1.584 0.605", "O 0.634 -1.653 -0.670", "P 0.160 -0.259 -0.924", "O -0.397 -0.070 -2.390", "O -1.012 0.227 -0.057", "O 1.307 0.805 -0.707", "O 2.651 -2.346 -2.312", "O 1.149 -1.106 -4.233", "O 3.680 0.049 -1.493", "H -2.705 1.099 3.724", "H -1.159 1.583 3.999", "H 1.989 0.298 3.945", "H 2.680 -0.482 1.772", "H 2.093 1.851 2.105", "H -0.612 3.187 -0.657", "H -2.336 4.354 0.562", "H -2.918 2.464 -0.824", "H -4.297 -2.341 1.334", "H -2.323 -2.542 -0.038", "H -3.894 -0.742 -0.431", "H 1.918 -2.253 -1.648", "H 0.671 -1.714 -4.818", "H -1.567 -0.002 4.170", "H 2.993 -3.248 -2.234", "H 1.745 -1.677 -3.689", "H 0.182 -0.471 -3.119", "H 3.491 -0.853 -1.848", "H 3.986 0.566 -2.255", "H 2.231 0.524 -1.016"], "held point 1": ["N -1.871 0.322 -1.199", "Si -0.869 0.566 0.357", "O 0.140 1.690 -0.212", "Si 1.084 2.377 -1.377", "O -2.132 1.024 1.257", "Si -2.587 1.282 2.830", "O 0.263 0.795 2.216", "Si 1.338 2.043 2.522", "O 2.098 -1.410 0.461", "P 0.731 -1.957 1.046", "O 0.754 -1.681 2.529", "O -0.382 -0.993 0.388", "O 0.421 -3.344 0.581", "O 2.371 -1.330 -2.128", "O -0.217 -1.197 -2.942", "O -0.863 -3.549 -1.798", "H -1.310 -0.136 -1.951", "H -2.677 -0.290 -1.031", "H 2.380 1.666 -1.442", "H 0.391 2.286 -2.684", "H 1.294 3.793 -1.003", "H -1.911 2.477 3.381", "H -2.290 0.092 3.657", "H -4.048 1.514 2.795", "H 1.779 1.918 3.930", "H 0.611 3.311 2.311", "H 2.511 1.963 1.623", "H 2.191 -1.405 -0.549", "H -0.479 -2.098 -2.605", "H -2.249 1.199 -1.575", "H 1.460 -1.216 -2.504", "H -0.380 -1.213 -3.897", "H 0.489 -0.143 2.553", "H -0.507 -4.327 -2.252", "H -0.384 -3.514 -0.929", "H 2.849 -0.519 -2.359"], "the products' complex": ["N -2.397 1.132 -0.926", "Si -0.632 0.796 -0.150", "O -0.091 0.500 -1.679", "Si 1.372 0.178 -2.374", "O -0.651 2.341 0.418", "Si 0.408 3.362 1.167", "O -0.132 -2.787 -0.015", "Si -0.435 -3.469 -1.501", "O 2.079 -1.742 1.060", "P 1.697 -0.324 1.648", "O 2.904 0.305 2.232", "O 1.018 0.488 0.525", "O 0.586 -0.564 2.761", "O -3.870 -0.814 1.060", "O -1.252 -0.446 0.778", "O 4.311 1.901 0.424", "H -2.348 1.907 -1.593", "H -2.761 0.325 -1.443", "H 1.909 -1.125 -1.923", "H 2.349 1.252 -2.075", "H 1.138 0.125 -3.836", "H 1.614 3.570 0.333", "H -0.298 4.652 1.341", "H 0.803 2.839 2.496", "H 0.777 -4.241 -1.854", "H -1.609 -4.373 -1.427", "H -0.698 -2.420 -2.515", "H -3.106 1.386 -0.231", "H -0.695 -2.030 0.285", "H 1.323 -2.222 0.615", "H -4.202 -1.515 0.476", "H -0.301 -0.645 2.331", "H -2.237 -0.577 0.870", "H 3.684 2.008 -0.308", "H 3.824 1.347 1.075", "H -4.080 -1.121 1.956"], "saddle 2": ["N -1.684 0.645 3.246", "Si -1.073 0.268 1.515", "O 0.229 -0.570 1.955", "Si 1.869 -0.752 1.989", "O -0.888 1.785 1.026", "Si -0.061 3.202 0.861", "O -2.375 -0.546 1.062", "Si -3.396 -1.309 0.016", "O -0.308 -0.248 -0.630", "P -0.594 0.543 -2.022", "O -0.272 -0.410 -3.146", "O -1.952 1.156 -1.973", "O 0.471 1.732 -1.971", "O 0.578 -2.705 -0.929", "O 2.087 -1.601 -2.933", "O 2.971 0.806 -1.935", "H -2.542 1.210 3.240", "H -0.995 1.166 3.802", "H 2.341 -0.476 3.364", "H 2.189 -2.148 1.616", "H 2.502 0.190 1.039", "H -0.652 3.974 -0.250", "H 1.375 2.933 0.629", "H -0.213 3.962 2.126", "H -2.652 -1.930 -1.099", "H -4.386 -0.336 -0.496", "H -4.092 -2.360 0.795", "H 0.006 -1.200 -0.735", "H 1.209 -1.169 -3.147", "H -1.901 -0.208 3.775", "H 1.261 -2.529 -1.618", "H 1.060 -3.068 -0.170", "H 2.410 -1.995 -3.757", "H 2.808 -0.103 -2.286", "H 3.246 0.676 -1.014", "H 1.423 1.418 -1.945"], "intermediate 2": ["N -1.769 0.615 2.983", "Si -1.071 0.217 1.225", "O 0.187 -0.585 1.884", "Si 1.802 -0.732 2.139", "O -0.955 1.799 0.870", "Si -0.103 3.201 0.812", "O -2.434 -0.599 0.878", "Si -3.316 -1.532 -0.150", "O -0.343 -0.220 -0.521", "P -0.599 0.510 -1.991", "O -0.165 -0.499 -3.013", "O -1.991 1.029 -2.013", "O 0.402 1.740 -1.935", "O 0.928 -2.397 -0.565", "O 2.279 -1.497 -2.731", "O 2.928 0.987 -1.749", "H -2.636 1.159 2.940", "H -1.108 1.158 3.550", "H 2.567 -0.289 0.951", "H 2.180 0.118 3.296", "H 2.106 -2.146 2.448", "H -0.289 3.908 2.104", "H -0.628 4.049 -0.278", "H 1.341 2.930 0.627", "H -4.402 -0.721 -0.745", "H -3.909 -2.630 0.650", "H -2.469 -2.111 -1.217", "H 0.157 -1.138 -0.562", "H 1.383 -1.146 -2.994", "H -1.980 -0.236 3.513", "H 0.346 -3.141 -0.784", "H 1.528 -2.287 -1.344", "H 2.647 -1.946 -3.507", "H 2.864 0.067 -2.101", "H 3.149 0.881 -0.811", "H 1.374 1.483 -1.860"], "saddle 3": ["N -1.772 0.597 2.941", "Si -1.055 0.203 1.161", "O 0.184 -0.604 1.868", "Si 1.787 -0.696 2.197", "O -0.940 1.807 0.872", "Si -0.050 3.182 0.821", "O -2.445 -0.598 0.847", "Si -3.305 -1.555 -0.174", "O -0.351 -0.219 -0.513", "P -0.625 0.508 -1.956", "O -0.210 -0.490 -3.004", "O -2.015 1.041 -1.987", "O 0.383 1.743 -1.934", "O 0.971 -2.240 -0.572", "O 2.195 -1.515 -2.757", "O 2.921 0.962 -1.755", "H -2.636 1.145 2.895", "H -1.113 1.133 3.515", "H 2.591 -0.181 1.064", "H 2.081 0.124 3.399", "H 2.137 -2.107 2.468", "H -0.206 3.885 2.121", "H -0.554 4.062 -0.255", "H 1.386 2.877 0.626", "H -4.410 -0.774 -0.775", "H -3.878 -2.662 0.631", "H -2.452 -2.129 -1.240", "H 0.280 -1.238 -0.551", "H 1.305 -1.139 -3.025", "H -1.990 -0.257 3.463", "H 0.402 -3.016 -0.707", "H 1.540 -2.146 -1.397", "H 2.510 -2.070 -3.486", "H 2.848 0.050 -2.120", "H 3.135 0.838 -0.817", "H 1.349 1.480 -1.863"], "saddle 4": ["N -0.166 2.358 0.324", "Si 0.640 0.606 0.162", "O 2.101 1.274 0.492", "Si 3.702 0.873 0.490", "O 0.127 0.443 -1.384", "Si -0.437 1.008 -2.822", "O 1.386 -1.091 0.041", "Si 1.459 -2.032 -1.351", "O -1.741 -1.783 0.644", "P -1.397 -0.915 1.932", "O -2.589 -0.122 2.385", "O -0.290 0.128 1.442", "O -0.745 -1.840 2.927", "O 1.711 -2.141 2.200", "O -3.037 1.735 0.451", "O -3.101 -0.455 -1.180", "H 0.037 2.758 1.245", "H 0.176 3.040 -0.360", "H 4.461 2.130 0.679", "H 4.082 0.253 -0.802", "H 4.008 -0.062 1.597", "H -1.512 2.002 -2.596", "H -0.946 -0.137 -3.606", "H 0.680 1.654 -3.552", "H 2.215 -3.240 -0.944", "H 2.193 -1.308 -2.409", "H 0.113 -2.420 -1.817", "H -2.283 -1.308 -0.061", "H -1.197 2.313 0.252", "H 1.957 -3.076 2.116", "H 1.588 -1.623 1.060", "H 0.763 -2.114 2.578", "H -3.794 2.318 0.608", "H -2.968 1.146 1.249", "H -3.190 0.409 -0.706", "H -4.007 -0.781 -1.287"], "intermediate 3": ["N -0.274 2.237 0.770", "Si 0.587 0.619 0.198", "O 2.053 1.286 0.476", "Si 3.663 0.994 0.258", "O -0.081 0.675 -1.290", "Si -0.840 1.441 -2.536", "O 1.414 -1.012 -0.355", "Si 1.341 -1.681 -1.908", "O -1.532 -2.042 0.477", "P -1.107 -1.376 1.859", "O -2.292 -0.760 2.547", "O -0.132 -0.174 1.446", "O -0.295 -2.390 2.614", "O -3.161 -0.525 -0.942", "O 2.103 -2.509 1.511", "O -3.046 1.360 1.037", "H 0.018 2.479 1.722", "H -0.057 3.055 0.192", "H 4.104 -0.126 1.122", "H 4.381 2.231 0.639", "H 3.942 0.669 -1.160", "H -1.950 2.275 -2.021", "H -1.346 0.414 -3.470", "H 0.144 2.306 -3.229", "H 2.195 -2.887 -1.829", "H 1.898 -0.714 -2.874", "H -0.041 -2.055 -2.261", "H -2.175 -1.500 -0.078", "H -1.304 2.125 0.804", "H -3.246 0.236 -0.317", "H 1.756 -1.645 0.429", "H -4.054 -0.895 -1.016", "H 1.246 -2.528 2.035", "H 2.760 -2.076 2.078", "H -3.815 1.846 1.368", "H -2.858 0.646 1.703"], "saddle 5": ["N -0.380 2.342 0.906", "Si 0.489 0.819 0.296", "O 1.990 1.372 0.460", "Si 3.584 0.994 0.202", "O -0.156 0.713 -1.170", "Si -0.806 1.308 -2.567", "O 1.636 -1.110 -0.432", "Si 1.538 -1.738 -1.967", "O -1.548 -1.936 0.420", "P -1.105 -1.341 1.824", "O -2.257 -0.675 2.518", "O -0.045 -0.182 1.448", "O -0.348 -2.404 2.559", "O -3.235 -0.413 -0.911", "O 2.115 -2.717 1.564", "O -3.073 1.446 1.093", "H -0.075 2.595 1.853", "H -0.214 3.170 0.322", "H 3.995 -0.145 1.050", "H 4.345 2.202 0.598", "H 3.831 0.705 -1.227", "H -1.933 2.209 -2.240", "H -1.260 0.168 -3.388", "H 0.245 2.064 -3.287", "H 2.543 -2.820 -2.103", "H 1.835 -0.649 -2.923", "H 0.190 -2.286 -2.244", "H -2.208 -1.377 -0.100", "H -1.413 2.190 0.958", "H -3.314 0.343 -0.280", "H 1.855 -1.735 0.332", "H -4.122 -0.801 -0.956", "H 1.231 -2.647 2.020", "H 2.755 -2.317 2.173", "H -3.816 1.944 1.466", "H -2.873 0.709 1.734"]}, "notes_on_the_results": {"doubts": ["The highest point of the climb is held point 1, and no saddle, so the barrier is only a rough one."]}, "run_times": ["search by a learned potential (OrbMol-v2) plus a model of solvation (36 atoms): 1,051 s on 32 vCPUs (AMD EPYC).", "convergence of saddles, with the descents to their ends, by B3LYP-D4 in C-PCM water, in PySCF, 9 runs (36 atoms): 606 to 2,003 s each on 16 vCPUs (AMD EPYC, Intel Xeon).", "relaxation of the lowest candidates by B3LYP-D4 in C-PCM water, in PySCF, 8 runs (36 atoms): 585 to 1,310 s each on 16 vCPUs (AMD EPYC, Intel Xeon).", "vibrations by B3LYP-D4 in C-PCM water, in PySCF, 34 runs (36 atoms): 730 to 1,361 s each on 32 vCPUs (AMD EPYC, Intel Xeon).", "def2-TZVPD single points in PySCF, in four functionals in SMD water, and in ωB97M-V also in C-PCM and a vacuum, 18 runs (36 atoms): 1,225 to 1,908 s each on 8 vCPUs (AMD EPYC, Intel Xeon).", "search by a learned potential (OrbMol-v2) plus a model of solvation, 7 runs (17 to 36 atoms): 119 to 1,276 s each on 16 vCPUs (AMD EPYC, Intel Xeon).", "relaxed scan of a bond by B3LYP-D4 in C-PCM water, in PySCF (36 atoms): 544 s on 16 vCPUs (AMD EPYC).", "relaxation of the lowest candidates by B3LYP-D4 in C-PCM water, in PySCF, 3 runs (19 to 21 atoms): 210 to 488 s each on 8 vCPUs (AMD EPYC, Intel Xeon).", "vibrations by B3LYP-D4 in C-PCM water, in PySCF, 5 runs (17 to 21 atoms): 212 to 763 s each on 16 vCPUs (AMD EPYC, Intel Xeon).", "relaxation of the lowest candidates by B3LYP-D4 in C-PCM water, in PySCF, 4 runs (6 to 17 atoms): 17 to 276 s each on 4 vCPUs (AMD EPYC, Intel Xeon).", "def2-TZVPD single points in PySCF, in four functionals in SMD water, and in ωB97M-V also in C-PCM and a vacuum, 7 runs (6 to 21 atoms): 39 to 679 s each on 4 vCPUs (AMD EPYC, Intel Xeon).", "search by a learned potential (OrbMol-v2) plus a model of solvation, 2 runs (6 to 8 atoms): 18 to 161 s each on 4 vCPUs (AMD EPYC).", "vibrations by B3LYP-D4 in C-PCM water, in PySCF, 2 runs (6 to 8 atoms): 21 to 79 s each on 4 vCPUs (AMD EPYC)."]}